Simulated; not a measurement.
{"formula": "Rb3CoO4", "space_group": "Imm2", "property": "electric field gradients and quadrupole couplings", "method": {"name": "r²SCAN+U (U = 2.3 eV on Co)", "program": "dft", "known_error": "In our tests on 74 crystals, none a known magnet or with a U, 83 quadrupole couplings lay typically 10% from the measured ones, but small ones can be far off, and in four salts with nearly degenerate d orbitals Fe's Mössbauer splittings were mostly 1.6 to 3 times too large."}, "notes": ["The gradients are for atoms at rest. Vzz is the tensor's principal value of largest size. A coupling is the size of eQVzz/h, for the isotope's tabulated quadrupole moment Q (Stone, IAEA, INDC(NDS)-0833, 2021). A site's number counts its element's sites in the structure's order.", "The remaining notes are on the crystal's structure and ground state.", "In a compound of low-spin Fe, Co or Ni without moments, the gap in r²SCAN+U can be too wide as well as too narrow."], "caution": "The crystal's structure or ground state is in some doubt; see the notes after the results.", "structure": {"cell": {"a": 6.016, "b": 8.407, "c": 6.353}, "sites": [["Rb", "2a", 0, 0, 0], ["Rb", "4d", 0, 0.2393, 0.4743], ["Co", "2b", 0, 0.5, 0.0298], ["O", "4c", 0.2751, 0, 0.6875], ["O", "4d", 0, 0.3328, 0.8834]], "relaxed_in": "r²SCAN+U (U = 2.3 eV on Co)", "starting_structure": "a calculated one from the Alexandria database"}, "values": {"sites": {"Rb1": {"Vzz_1e21_V_per_m2": -2.98, "asymmetry": 0.36, "isotope": "87Rb", "quadrupole_coupling_size_MHz": 9.62, "highest_NQR_line_MHz": 4.91}, "Rb2": {"Vzz_1e21_V_per_m2": 7.18, "asymmetry": 0.62, "isotope": "87Rb", "quadrupole_coupling_size_MHz": 23.2, "highest_NQR_line_MHz": 12.3}, "Co": {"Vzz_1e21_V_per_m2": -1.87, "asymmetry": 0.51, "Vzz_axis": "along a", "isotope": "59Co", "quadrupole_coupling_size_MHz": 19.0, "highest_NQR_line_MHz": 3.95}, "O1": {"Vzz_1e21_V_per_m2": 12.8, "asymmetry": 0.05, "isotope": "17O", "quadrupole_coupling_size_MHz": 7.91, "highest_NQR_line_MHz": 2.37}, "O2": {"Vzz_1e21_V_per_m2": 12.2, "asymmetry": 0.06, "isotope": "17O", "quadrupole_coupling_size_MHz": 7.53, "highest_NQR_line_MHz": 2.26}}}, "ground_state": {"method": "r²SCAN+U", "program": "dft", "energy_above_hull_meV_per_atom": 101, "magnetic_order": "none"}, "notes_on_the_results": {"notes": ["By Löwdin's projections, Co's d orbitals hold 7.09 electrons, and dxy + dx²−y² − (dxz + dyz)/2 − dz² is −0.07, with z along the axis of Vzz. These counts move charge from anions to cations, so they compare only between sites with like neighbours, and to about 0.03 electron. A positive imbalance makes Vzz more positive, but uneven p orbitals, which aren't counted, often outweigh it.", "The remaining notes are on the crystal's structure and ground state.", "The crystal's relaxation began in space group C2 with 8 atoms in the primitive cell, and ended within 0.03 Å of the higher symmetry of space group Imm2.", "Another structure of this formula, one built by analogy with a form of K₃CoO₄, in space group Pnma, lies 63 meV per atom below the crystal."]}, "run_times": {"this_property": ["r²SCAN+U single point with electric field gradients (8 atoms, 6×6×6 k-mesh): 38 s on 4 vCPUs (Intel Xeon).", "r²SCAN+U single point (8 atoms, 6×6×6 k-mesh): 48 s on 4 vCPUs (Intel Xeon).", "Together these used 5.7 vCPU-minutes."]}}